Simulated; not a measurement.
{"formula": "MgTiIrIn", "space_group": "P4mm", "property": "orbital make-up of the electronic states", "method": {"name": "r²SCAN, with Löwdin's projections of the states", "program": "our DFT code", "known_error": "In our tests on 61 crystals, our DFT code and VASP agreed within 0.05 eV on a centre and 1 point on a share nine times in ten, but another choice of orbitals often changes a share by 10 to 60% of itself, and typically moves a centre by 0.1 eV, or by 0.3 for an early metal's d and 0.7 for a metal's p."}, "notes": ["Our DFT code projects the states on free atoms' orbitals, made orthogonal by Löwdin's method, and our own script averages over energy, so counts and shares are approximate.", "A shell's centre is the mean energy of the middle 80% of its filled states, over all its element's atoms, and its marks are the means around their 10% and 90% points. Its count includes its share of the bonds, so a formally empty shell has one too.", "Energies are from the Fermi level, and states are counted down to −12 eV, or −17 for Ti 3d, In 5s and In 5p. A shell may have gaps between its marks, so its centre is a mean and needn't be a level. Weight in a distant band can pull a mark far out, and the centre too.", "Densities of states are of both spins, and are converged to about 5%, except beside narrow peaks and in dips. Those at the Fermi level are averaged over about 0.1 eV, so beside a steep edge they take in its tail.", "The rest of the states lies in shells that aren't named, such as most elements' outer s, or in no orbital, as between the atoms. Most metals' empty p shells aren't projected on, so their neighbours' counts and shares take in part of that weight.", "These states are calculated without spin–orbit coupling, which would split In 5p and Ir 5d."], "caution": "The crystal's structure or ground state is in some doubt; see the notes after the results.", "structure": {"cell": {"a": 3.052, "c": 7.61}, "sites": [["Mg", "1a", 0, 0, 0], ["Ti", "1a", 0, 0, 0.4186], ["Ir", "1b", 0.5, 0.5, 0.2276], ["In", "1b", 0.5, 0.5, 0.6954]], "relaxed_in": "r²SCAN", "starting_structure": "a calculated one from the Alexandria database"}, "values": {"filled_shells": {"Ti 3d": {"electrons_per_atom": 2.9, "centre_eV": -2.39, "lower_mark_eV": -5.0, "upper_mark_eV": -0.4}, "Ir 5d": {"electrons_per_atom": 8.2, "centre_eV": -3.42, "lower_mark_eV": -5.0, "upper_mark_eV": -1.9}, "In 5s": {"electrons_per_atom": 1.2, "centre_eV": -6.13, "lower_mark_eV": -9.0, "upper_mark_eV": -2.4}, "In 5p": {"electrons_per_atom": 2.7, "centre_eV": -3.22, "lower_mark_eV": -7.2, "upper_mark_eV": -0.8}}, "states_at_the_fermi_level_per_eV_per_atom": 0.14, "mean_states_per_eV_per_atom_in_ranges_from_the_fermi_level": {"−1.5 to 0 eV": 0.44, "−0.3 to 0 eV": 0.27, "0 to 0.3 eV": 0.33, "0 to 1.5 eV": 0.69}, "shares_at_the_fermi_level_percent": {"Ti 3d": 55, "In 5p": 18, "Ir 5d": 11, "the rest": 16}, "states_at_the_fermi_level_per_eV_per_atom_of_its_element": {"Ti 3d": 0.3, "Ir 5d": 0.06, "In 5s": 0.003, "In 5p": 0.1}}, "ground_state": {"method": "r²SCAN", "program": "our DFT code", "energy_above_hull_meV_per_atom": 18, "magnetic_order": "antiferromagnetic", "kind_of_order_is_decided_in_this_method": false}, "notes_on_the_results": {"notes": ["Within 1.5 eV of the Fermi level the density of states, per eV and atom and averaged over about 0.1 eV, is highest (1.09) at +0.40 eV. It stays above half of that from +0.23 to +0.97 eV. Within 1.5 eV of the Fermi level it is lowest (0.14) at −0.05 eV.", "The remaining notes are on the crystal's structure and ground state.", "The magnetic order is undecided, since the lowest states are too close to rank with confidence. DFT often gives a metal weak moments that the real one lacks, so this one's may not be real."]}, "run_times": {"this_property": ["Our DFT code, r²SCAN single point with density of states (8 atoms, 432 k-points, 2,205-point k-mesh for the density of states, spin-polarised): 60 s on 16 vCPUs (AMD EPYC)."]}}